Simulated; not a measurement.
{"formula": "Mg14AgSn", "space_group": "P4/mmm", "property": "Bader charges", "method": {"name": "r²SCAN, with Bader's analysis of the density", "program": "our DFT code", "known_error": "In our tests on over 100 crystals, our DFT code's and VASP's mean charges of an element differed by 0.01 e in the median, and by about 0.3 e at most, in perchlorates, where our DFT code's match a calculation with all the electrons."}, "notes": ["Sites are numbered by element in the order of the structure's list, and are given only where an element's atoms differ by 0.05 e or more.", "A Bader charge is not an oxidation state: in a salt it's usually smaller, and in an alloy it also counts how the atoms share the space.", "Our own script averages the atoms' charges, and gives any maximum of the density on a bond between two like atoms of a non-metal or metalloid to those atoms.", "Electrons between the atoms, as in an electride, count as an atom's unless the density has a maximum there.", "The values leave out spin–orbit coupling."], "values": {"mean_charges_e": {"Mg": 0.54, "Ag": -4.14, "Sn": -3.41}, "charges_of_unlike_sites_e": {"Mg1": -0.4, "Mg2": -0.25, "Mg3": 1.03, "Mg4": 0.39, "Mg5": 0.67}, "mean_basin_volumes_Å3": {"Mg": 17.0, "Ag": 57.6, "Sn": 55.4}}, "structure": {"cell": {"a": 6.291, "c": 8.864}, "sites": [["Mg", "1a", 0, 0, 0], ["Mg", "1c", 0.5, 0.5, 0], ["Mg", "2e", 0, 0.5, 0.5], ["Mg", "2f", 0, 0.5, 0], ["Mg", "8r", 0.2451, 0.2451, 0.2596], ["Ag", "1b", 0, 0, 0.5], ["Sn", "1d", 0.5, 0.5, 0.5]], "relaxed_in": "r²SCAN", "starting_structure": "a calculated one from the Alexandria database"}, "ground_state": {"method": "r²SCAN", "program": "our DFT code", "energy_above_hull_meV_per_atom": 52, "magnetic_order": "none"}, "run_times": {"this_property": ["Our DFT code, r²SCAN single point with Bader charges (16 atoms, 640 k-points): 21 s on 16 vCPUs (AMD EPYC)."]}}